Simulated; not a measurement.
{"formula": "K2LiRhCl6", "space_group": "P-3m1", "property": "lattice thermal conductivity", "of": {"temperature_K": 300}, "method": {"name": "harmonic phonons by finite displacements in r²SCAN+rVV10", "program": "Our DFT code for the forces and phonopy 4.13 for the interpolation, with our own scripts for the force constants and sums", "known_error": "In our tests of r²SCAN, 11 of 136 crystals with a measured structure had an imaginary mode, and in 7 crystals whose lowest mode was at 20i to 73i cm⁻¹, VASP's lay within 9 cm⁻¹ of it."}, "notes": ["The remaining notes are on the crystal's structure and ground state.", "In our tests on compounds of Rh, Ir, Pd, Pt or Au with oxygen or a halogen, the gap in r²SCAN+rVV10 was typically 30 to 50% narrower than HSE06's, which may itself be too wide."], "structure": {"cell": {"a": 6.775, "c": 5.941}, "sites": [["K", "2d", "1/3", "2/3", 0.289], ["Li", "1a", 0, 0, 0], ["Rh", "1b", 0, 0, 0.5], ["Cl", "6i", 0.1626, 0.8374, 0.7311]], "relaxed_in": "r²SCAN+rVV10", "starting_structure": "a calculated one, made by putting other elements into a structure from the Materials Project or the Crystallography Open Database and relaxing it with the learned potential PET-OMat"}, "values": {"conductivity_W_per_m_K": null}, "ground_state": {"method": "r²SCAN+rVV10", "program": "our DFT code", "energy_above_hull_meV_per_atom": 0, "magnetic_order": "none"}, "notes_on_the_results": {"notes": ["No conductivity was calculated, since the Boltzmann equation needs every phonon to be real.", "There are imaginary modes at 2 of the 5 wavevectors that were calculated. The lowest calculated mode is 13i cm⁻¹ at K. It has 63% of its kinetic energy on Cl and 31% on Rh, and moves the atoms mostly along c. So the crystal would probably distort at 0 K, unless zero-point motion prevents it. Heat can make such a structure stable, which harmonic phonons can't show."]}, "run_times": {"this_property": ["Our DFT code, r²SCAN+rVV10 single point, 2 runs (10 atoms): 12 s (162 k-points) and 13 s (144 k-points) on 4 vCPUs (Intel Xeon).", "Our DFT code, r²SCAN+rVV10 single point, 40 runs: from 11 s (10 atoms, 144 k-points) to 67 s (30 atoms, 54 k-points) on 16 vCPUs, summing to 17 min.", "Our DFT code, r²SCAN DFPT permittivity and Born charges with their ground state (10 atoms, 80 k-points, further k-points of its own for the field's response): 13 s on 16 vCPUs (Intel Xeon).", "phonopy, phonon spectrum and thermal properties from given force constants (10 atoms): 3 s on 4 vCPUs (AMD EPYC).", "phonopy, phonon density of states from given force constants (10 atoms): 2 s on 4 vCPUs (AMD EPYC).", "Together these used 4.7 vCPU-hours."]}}